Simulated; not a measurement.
{"formula": "Dy3BeCrS7", "space_group": "P6_3", "property": "band gap", "method": {"name": "HSE06, without phonons or spin–orbit coupling", "program": "our DFT code", "known_error": "In our tests on 44 magnetic insulators of 3d metals, HSE06 missed the measured gap, mostly an edge of absorption, by 0.7 eV on average, and was usually too wide."}, "notes": ["HSE06's band edges were sought on its k-mesh, at points where the ground state's bands lie at or near their edges, and where its own levels pointed to a narrower gap. So a place that symmetry doesn't fix is usually taken from those bands, and is only rough.", "Real 4f levels can lie within the gap, and absorb light below it.", "HSE06 can open a false gap in a magnetic chalcogenide, pnictide or intermetallic compound of V, Cr, Fe, Co or Ni that is really a metal, or make a real gap far too wide: in one of our tests three times the measured one.", "Coordinates of k are in the reciprocal axes of the conventional cell.", "The remaining notes are on the crystal's structure and ground state.", "Dy is calculated as trivalent, with its 4f electrons held in the core, so their moment and levels are left out. Its PAW file is pslibrary's, regenerated with an added f projector that was set by agreement with VASP.", "r²SCAN can choose the wrong magnetic order, or give one to a crystal that really has none."], "values": {"band_gap_eV": 2.1, "gap_type": "indirect, but nearly direct", "valence_top_at": "Γ", "conduction_bottom_at": "near k = (0, 0, 0.05)", "least_direct_gap_eV": 2.11, "least_direct_gap_at": "Γ"}, "structure": {"cell": {"a": 9.552, "c": 6.016}, "sites": [["Dy", "6c", 0.1552, 0.3949, 0], ["Be", "2b", "1/3", "2/3", 0.4127], ["Cr", "2a", 0, 0, 0.3301], ["S", "2b", "1/3", "2/3", 0.7629], ["S", "6c", 0.096, 0.2275, 0.5863], ["S", "6c", 0.1005, 0.5785, 0.2788]], "relaxed_in": "r²SCAN", "starting_structure": "a calculated one from the Materials Project"}, "ground_state": {"method": "r²SCAN", "program": "our DFT code", "energy_above_hull_meV_per_atom": 43, "band_gap_eV": 1.45, "magnetic_order_without_4f_moments": "antiferromagnetic"}, "notes_on_the_results": {"notes": ["At their nearest, the two edges' k-points lie 0.05 Å⁻¹ apart."]}, "run_times": {"this_property": ["Our DFT code, HSE06 single point with band energies (24 atoms, 36 k-points, bands at 3 k-points, spin-polarised): 13 min on 16 vCPUs (AMD EPYC)."]}}